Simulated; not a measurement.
{"formula": "Bi4MnS7", "space_group": "C2/m", "property": "dielectric response", "method": {"name": "r²SCAN+rVV10 finite displacements for the vibrations and the Born charges, by forces and Berry phases, and PBEsol+U (U = 3.9 eV on Mn) perturbation theory for the electronic permittivity, at 0 K, in its magnetic order and averaged over that order's domains", "program": "dft", "known_error": "In our tests on magnetic insulators, nearly all with a U, PBEsol's electronic permittivity on its own structures was typically 17% above the measured one (17 crystals, whose mean errors ran from 5 to 40%), and in CrN, where it stood in as it does here, both permittivities were about 35% above those of one measured film."}, "notes": ["The indices and the reflectance, at normal incidence, hold well below the gap and above the vibrations, and the polarisability is by Clausius and Mossotti's relation. A single permittivity is a mean over directions, and the single index and the reflectance follow from the mean electronic permittivity. The principal indices are listed lowest first, and the birefringence is their spread.", "Tensors have x along a and y in the plane of a and b, and a Born tensor is that of the atom at its site's listed position, with a row for each direction of the field. An element's sites are numbered in the structure's order.", "The listed frequencies are harmonic, at Γ and transverse, with each degenerate set given once. Stability away from Γ wasn't calculated.", "The remaining notes are on the crystal's structure and ground state.", "The ground state's two gaps alone don't show whether spin–orbit coupling has inverted the bands.", "Without spin–orbit coupling, the gap in r²SCAN+rVV10 of a compound of Pb, Bi or Po can be far wider than the real one, as it is in PbTe and Bi₂Te₃.", "With spin–orbit coupling a gap in r²SCAN+rVV10 is usually too narrow, unless the bands are inverted, so it needn't be nearer the real one than the gap without.", "r²SCAN+rVV10 can choose the wrong magnetic order, or give one to a crystal that really has none."], "caution": "Some of these results are doubtful; see the notes after them.", "values": {"static_permittivity": 86.1, "electronic_permittivity": 13.8, "ionic_permittivity": 72.3, "refractive_index": 3.71, "principal_refractive_indices": [3.45, 3.647, 4.013], "birefringence": 0.563, "reflectance_below_the_gap": 0.331, "electronic_polarisability_Å3_per_formula_unit": 56.1, "static_permittivity_tensor": [[75.2, 0, 8.5], [0, 147, 0], [8.5, 0, 35.9]], "electronic_permittivity_tensor": [[13.3, 0, 0.1], [0, 16.1, 0], [0.1, 0, 11.9]], "born_charges_e": [{"site": "Bi1", "mean": 5.91, "tensor": [[6.12, 0, 1.47], [0, 6.97, 0], [0.5, 0, 4.65]]}, {"site": "Bi2", "mean": 4.96, "tensor": [[4.09, 0, -0.47], [0, 6.37, 0], [0.37, 0, 4.42]]}, {"site": "Mn", "mean": 2.92, "tensor": [[3.8, 0, -0.75], [0, 2.94, 0], [-0.74, 0, 2.02]]}, {"site": "S1", "mean": -4.24, "tensor": [[-4.6, 0, 1.26], [0, -6.37, 0], [1.37, 0, -1.75]]}, {"site": "S2", "mean": -3.21, "tensor": [[-3.1, 0, -0.96], [0, -3.57, 0], [-1.38, 0, -2.95]]}, {"site": "S3", "mean": -3.9, "tensor": [[-3.73, 0, -0.07], [0, -4.64, 0], [0.47, 0, -3.35]]}, {"site": "S4", "mean": -3.1, "tensor": [[-2.98, 0, -0.24], [0, -3.41, 0], [-0.28, 0, -2.92]]}], "infrared_active_frequencies_cm-1": [24, 28, 47, 67, 70, 86, 103, 106, 111, 160, 181, 205, 219, 250, 250, 277, 294, 296], "permittivity_that_each_adds": [6.52, 1.55, 3.58, 10.5, 0.01, 35.2, 1.12, 1.78, 6.14, 2.78, 0.26, 2.27, 0.08, 0.06, 0.13, 0.11, 0.02, 0.12], "other_optical_frequencies_cm-1": [31, 57, 64, 82, 86, 118, 171, 177, 192, 194, 209, 239, 259, 271, 285], "highest_polar_longitudinal_frequency_cm-1": 309}, "structure": {"cell": {"a": 12.802, "b": 3.957, "c": 11.845, "beta": 104.8}, "sites": [["Bi", "4i", 0.1198, 0, 0.4233], ["Bi", "4i", 0.3171, 0, 0.1624], ["Mn", "2a", 0, 0, 0], ["S", "2d", 0, 0.5, 0.5], ["S", "4i", 0.0314, 0, 0.8041], ["S", "4i", 0.2566, 0, 0.6438], ["S", "4i", 0.3517, 0, 0.9525]], "relaxed_in": "r²SCAN+rVV10", "starting_structure": "a calculated one from the Alexandria database"}, "ground_state": {"method": "r²SCAN+rVV10", "program": "dft", "energy_above_hull_meV_per_atom": 5, "magnetic_order": "antiferromagnetic"}, "notes_on_the_results": {"notes": ["Those differ slightly, which adds to the error of any difference between the runs, and can by itself fail a check.", "Perturbation theory here doesn't take r²SCAN with spin, so the electronic permittivity is PBEsol+U's, on the same structure. HSE06 gave no electronic permittivity. One of its runs stopped before its end. So PBEsol stood in for HSE06, with a U of 3.9 eV on Mn. In our tests PBEsol+U's value was 8 to 34% above HSE06's in seven magnets, and 81% in one with a narrow gap, so it doesn't compare well with another crystal's in HSE06.", "Of the 72.3 that the ions add to the mean permittivity, 35.2 comes from the vibration at 86 cm⁻¹ (kinetic energy 79% S and 19% Bi), 10.5 from that at 67 cm⁻¹ (58% S and 42% Bi) and 6.52 from that at 24 cm⁻¹ (84% Bi and 12% S). The polar vibrations' mean frequency, weighted by what each adds and taken over inverse squares, is 56 cm⁻¹.", "The lowest optical vibration's kinetic energy is 84% Bi and 12% S, and the highest one's 72% S and 27% Mn.", "Spin–orbit coupling more than halves the gap in r²SCAN+rVV10, so these values, which leave it out, may be far off.", "With so narrow a gap the electronic permittivity can be far off.", "The structure's symmetry forbids piezoelectricity.", "For comparison, the crystal was relaxed again and calculated wholly in PBEsol, with a U of 3.9 eV on Mn, without dispersion forces. Its volume there is 1.3% smaller. Its gap on the k-mesh is then 0.98 eV. That gives a mean electronic permittivity of 14.15 and no firm static one, with the lowest vibration at 8 cm⁻¹. That relaxation, and any run in PBEsol with phonons or Berry phases, count in this record's times, but not in its values.", "The remaining notes are on the crystal's structure and ground state.", "The crystal's relaxation began in space group Cm with 12 atoms in the primitive cell, and ended within 0.03 Å of the higher symmetry of space group C2/m."]}, "run_times": {"this_property": ["r²SCAN+rVV10 finite-difference Γ-point phonons with their ground state (24 atoms, 48 k-points, spin-polarised): 51 min on 16 vCPUs (Intel Xeon).", "r²SCAN+rVV10 single point with Berry-phase polarisation, 73 runs (24 atoms, 120 k-points, spin-polarised): 55 s to 3.5 min each on 16 vCPUs, summing to 2.8 h.", "HSE06 single point (24 atoms, 18 k-points, spin-polarised): 1.7 min on 16 vCPUs (Intel Xeon).", "HSE06 DFPT permittivity and Born charges with their ground state, unfinished (24 atoms, 18 k-points, spin-polarised): 10 h on 32 vCPUs (Intel Xeon).", "PBEsol+U single point, 3 runs (24 atoms, spin-polarised): from 5 s (18 k-points) to 53 s (90 k-points) on 16 vCPUs, summing to 96 s.", "PBEsol+U single point with band energies, 5 runs (24 atoms, 90 k-points, spin-polarised): from 49 s (bands at 15 k-points) to 4.5 min (bands at 130 k-points) on 16 vCPUs (Intel Xeon), summing to 11 min.", "PBEsol+U DFPT permittivity and Born charges with their ground state (24 atoms, 48 k-points, 90-point k-mesh for the density and further k-points of its own for the field's response, spin-polarised): 7.3 min on 32 vCPUs (Intel Xeon).", "r²SCAN+rVV10 finite-difference Γ-point phonons with their ground state (24 atoms, 168 k-points, spin-polarised): 11 h on 16 vCPUs (Intel Xeon).", "PBEsol+U relaxation, 2 runs (24 atoms, spin-polarised): 24 s (32 k-points, 8 steps) and 41 s (90 k-points, 2 steps) on 16 vCPUs.", "PBEsol+U DFPT Γ-point phonons, permittivity and Born charges with their ground state (24 atoms, 48 k-points, 90-point k-mesh for the density and further k-points of its own for the field's response, spin-polarised): 12 min on 32 vCPUs (Intel Xeon).", "PBEsol+U DFPT Γ-point phonons with their ground state (24 atoms, 168 k-points, spin-polarised): 42 min on 16 vCPUs (Intel Xeon).", "Together these used 583 vCPU-hours."]}}